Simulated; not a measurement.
{"formula": "SrCaCr(PO4)2", "space_group": "P-1", "property": "magnetic ordering temperature, exchange couplings and magnons", "method": {"name": "r²SCAN+U (U = 1 eV on Cr) fit to collinear orders' energies, with a classical Monte Carlo", "program": "The DFT code and UppASD 6.0.2", "known_error": "On oxides and fluorides with a U it was mostly too low, and came within a quarter of the measured ordering temperature for 7 of 9 in our first test but only 1 of 11 in a second, where it gave 0.1 to 2 times the measured one, and it was far too high for a ferromagnetic iodide."}, "notes": ["The couplings are from the energies of collinear orders, with the relaxed crystal held. 18 runs were made, in cells of up to 52 atoms. The k-meshes have 16 to 36 points.", "The Curie–Weiss temperature is much rougher than an ordering temperature, and can have the wrong sign where couplings compete.", "A coupling's neighbours are the number of such pairs that an atom of its first site has, on average.", "With the same couplings, quantum spins S would have mean-field and Curie–Weiss temperatures (S + 1)/S times as large as these classical ones.", "With a U the couplings and magnons may still be too strong. Classical spins order too low, which can hide that in the temperature.", "The remaining notes are on the crystal's structure and ground state.", "In our tests on oxides, the gap in r²SCAN with a U missed measured ones by 0.5 eV on average, and was about as often too wide as too narrow.", "r²SCAN+U can choose the wrong magnetic order, or give one to a crystal that really has none."], "structure": {"cell": {"a": 5.87, "b": 6.677, "c": 9.322, "alpha": 107.83, "beta": 105.42, "gamma": 95.33}, "sites": [["Sr", "2i", 0.1939, 0.1989, 0.4257], ["Ca", "2i", 0.4665, 0.5813, 0.8282], ["Cr", "2i", 0.1373, 0.8469, 0.037], ["P", "2i", 0.131, 0.5914, 0.2738], ["P", "2i", 0.3622, 0.0273, 0.7886], ["O", "2i", 0.1086, 0.4063, 0.117], ["O", "2i", 0.0704, 0.4552, 0.658], ["O", "2i", 0.1859, 0.9081, 0.8465], ["O", "2i", 0.1184, 0.8, 0.2374], ["O", "2i", 0.2413, 1.0032, 0.6181], ["O", "2i", 0.381, 0.5931, 0.3827], ["O", "2i", 0.4152, 0.0883, 0.1961], ["O", "2i", 0.4594, 0.2632, 0.8994]], "relaxed_in": "r²SCAN+U (U = 1 eV on Cr)", "starting_structure": "a calculated one from the Materials Project"}, "values": {"neel_temperature_K": null, "mean_field_temperature_K": null, "curie_weiss_temperature_K": -488, "model_keeps_the_order": true, "magnon_bandwidth_meV": null, "mean_spins_with_what_they_induce_μB": {"Cr": 4.0}, "chief_couplings": [{"pair": "Cr–Cr", "distance_Å": 2.85, "neighbours": 1, "spins": "opposed", "J_meV": -125.4}, {"pair": "Cr–Cr", "distance_Å": 4.54, "neighbours": 1, "spins": "opposed", "J_meV": -0.38}, {"pair": "Cr–Cr", "distance_Å": 4.86, "neighbours": 1, "spins": "opposed", "J_meV": -0.5}, {"pair": "Cr–Cr", "distance_Å": 5.87, "neighbours": 2, "spins": "parallel", "J_meV": 0.05}, {"pair": "Cr–Cr", "distance_Å": 6.58, "neighbours": 1, "spins": "opposed", "J_meV": -0.02}, {"pair": "Cr–Cr", "distance_Å": 6.68, "neighbours": 2, "spins": "parallel", "J_meV": -0.02}, {"pair": "Cr–Cr", "distance_Å": 8.05, "neighbours": 1, "spins": "opposed", "J_meV": 0.0}]}, "ground_state": {"method": "r²SCAN+U", "program": "dft", "energy_above_hull_meV_per_atom": 34, "magnetic_order": "antiferromagnetic"}, "notes_on_the_results": {"notes": ["They are fitted to E = −Σ J e·e over pairs of unit vectors, so a positive J favours parallel spins. There are 7 couplings, out to 8.1 Å, which take in those of longer bonds. The fit misses the energies by 0.00 meV per spin, where those energies span 130 meV per spin.", "All of one atom's couplings add up to: Cr +126 meV. In such a sum each counts as positive where it favours this order. In the model, parallel spins lie 126 meV per spin above this order, with the structure held.", "In the model this order is stable against every small turn, so no spiral, canting or other order lies lower.", "In a classical Monte Carlo (UppASD) it is disordered even at a twenty-fifth of the 489 K of mean field, so no ordering temperature or magnons are given. Its couplings of over a twentieth of the strongest join the spins only into small groups."]}, "run_times": {"this_property": ["r²SCAN+U single point, 18 runs (spin-polarised): from 17 s (26 atoms, 36 k-points) to 50 s (52 atoms, 3×3×3 k-mesh) on 16 vCPUs (AMD EPYC), summing to 9.3 min.", "UppASD, classical Heisenberg Monte Carlo temperature scan with the model's ground state and spin waves (2 spins and 9 couplings per cell, supercells of some thousands of spins): 14 s on 16 vCPUs (AMD EPYC).", "Together these used 2.5 vCPU-hours."]}}